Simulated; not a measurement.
{"series": "A molecule breaks one of a surface atom's bonds (the proton's relay: none; the surface: Si₀.₅Ge₀.₅(100), with OH on each dimer's Si and H on its Ge, on alternate sides of the row; the site: 2; the bond: to OH; the atom's end groups: (OH); the atom's bonds to the solid: 3)", "what_changes": "the etchant", "about": "These values are gathered from the members' own records, and the series may have further members that aren't given here. A pair of members is compared in the methods that have both. The methods disagree on it if two put it in opposite orders, each by more than any stated margin, and it's otherwise too close to tell if one is within that margin. Signs are counted likewise. A percentage is null where the mean size is within the margin. Agreement between methods doesn't show that they're right.", "quantities": [{"quantity": "the barrier from the lowest earlier minimum on the surface to the saddle, in eV", "methods_and_checks": ["Plane-wave PAW DFT on slabs in VASP 6.6.1, with no zero-point terms. A learned potential proposed the structures, r²SCAN+rVV10 converged them, and any other method is a single point on those. Where 17 saddles from the same search were set against experiments, mostly for small molecules on silicon and metals, r²SCAN+rVV10's energy from the gas was off by 0.38 eV on average (70% of their mean size), and too low in 16. Against seven measured activation energies of eliminations from silanes, halodisilanes and germanes in the gas, r²SCAN+rVV10 with zero-point terms was off by 0.18 eV on average (8%), and missed our mark on the changes between like reactions (0.28 eV off, or about 100% of their mean size). On those molecules ωB97M-V (7%) and CCSD(T) (5%) met our marks. The highest step of one atom's removal didn't predict the measured activation energies of eight whole etches of Si and SiO₂, and missed our mark. Three of those, all by halogens or their atoms, had a stage for which no path to a stable product was found, and the other five were off by 0.8 eV on average (about 80%). These checks, and any counts of repeated searches, are from calculations in our DFT code, another code. The quickest 26 of 28 steps that were searched afresh in both codes had the same sort of outcome, though in one a search found only a part of the path. Their r²SCAN+rVV10 barriers and other energies differed by a mean 0.018 eV (under 2%), and by at most 0.05 eV but for two reaction energies (0.13 and 0.28 eV), whose searches probably found different products. The other 2 weren't compared. RPBE has no dispersion term, so can put a state that dispersion binds, as it does a large adsorbed molecule, far too high. The methods' agreement is therefore also counted without it. A value “on a cluster” is a hybrid's on the slab, corrected to the named method on a cluster that is cut from it, and so isn't independent of that hybrid's."], "members": [{"member": "HBr", "note": "Its own record lists a doubt.", "r²SCAN+rVV10": 0.65, "CCSD(T) on a cluster": 0.77, "HSE06-D3(BJ)": 0.64, "rev-vdW-DF2": 0.57, "RPBE": 0.82, "ωB97M-V on a cluster": 0.66}, {"member": "HCl", "note": "Its own record lists a doubt.", "r²SCAN+rVV10": 0.81, "CCSD(T) on a cluster": 0.95, "HSE06-D3(BJ)": 0.82, "rev-vdW-DF2": 0.72, "RPBE": 0.98, "ωB97M-V on a cluster": 0.82}, {"member": "HF", "note": "Its own record lists a doubt.", "r²SCAN+rVV10": 1.13, "CCSD(T) on a cluster": 1.3, "HSE06-D3(BJ)": 1.2, "rev-vdW-DF2": 1.05, "RPBE": 1.18, "ωB97M-V on a cluster": 1.17}], "agreement": {"margin": 0.03, "all methods but CCSD(T) on a cluster and RPBE and ωB97M-V on a cluster": {"on_each_member's_sign": {"agree": 3, "disagree": 0}, "on_each_pair's_order": {"agree": 3, "disagree": 0}}, "all methods": {"on_each_member's_sign": {"agree": 3, "disagree": 0}, "on_each_pair's_order": {"agree": 3, "disagree": 0}}, "HSE06-D3(BJ) against r²SCAN+rVV10": {"on_each_member's_sign": {"agree": 3, "disagree": 0}, "on_each_pair's_order": {"agree": 3, "disagree": 0}, "mean_difference": 0.0233, "mean_absolute_difference_as_percent_of_the_mean_size": 3.5, "mean_absolute_difference_in_changes_between_members_as_percent_of_their_mean_size": 16.7}, "rev-vdW-DF2 against r²SCAN+rVV10": {"on_each_member's_sign": {"agree": 3, "disagree": 0}, "on_each_pair's_order": {"agree": 3, "disagree": 0}, "mean_difference": -0.0833, "mean_absolute_difference_as_percent_of_the_mean_size": 9.7, "mean_absolute_difference_in_changes_between_members_as_percent_of_their_mean_size": 2.1}, "CCSD(T) on a cluster against r²SCAN+rVV10": {"on_each_member's_sign": {"agree": 3, "disagree": 0}, "on_each_pair's_order": {"agree": 3, "disagree": 0}, "mean_difference": 0.143, "mean_absolute_difference_as_percent_of_the_mean_size": 16.6, "mean_absolute_difference_in_changes_between_members_as_percent_of_their_mean_size": 10.4}, "RPBE against r²SCAN+rVV10": {"on_each_member's_sign": {"agree": 3, "disagree": 0}, "on_each_pair's_order": {"agree": 3, "disagree": 0}, "mean_difference": 0.13, "mean_absolute_difference_as_percent_of_the_mean_size": 15.1, "mean_absolute_difference_in_changes_between_members_as_percent_of_their_mean_size": 25.0}, "ωB97M-V on a cluster against r²SCAN+rVV10": {"on_each_member's_sign": {"agree": 3, "disagree": 0}, "on_each_pair's_order": {"agree": 3, "disagree": 0}, "mean_difference": 0.02, "mean_absolute_difference_as_percent_of_the_mean_size": 2.3, "mean_absolute_difference_in_changes_between_members_as_percent_of_their_mean_size": 6.3}}}, {"quantity": "the largest rise on the whole way from the reactants to the products, any desorption included, in eV", "methods_and_checks": ["Plane-wave PAW DFT on slabs in VASP 6.6.1, with no zero-point terms. A learned potential proposed the structures, r²SCAN+rVV10 converged them, and any other method is a single point on those. Where 17 saddles from the same search were set against experiments, mostly for small molecules on silicon and metals, r²SCAN+rVV10's energy from the gas was off by 0.38 eV on average (70% of their mean size), and too low in 16. Against seven measured activation energies of eliminations from silanes, halodisilanes and germanes in the gas, r²SCAN+rVV10 with zero-point terms was off by 0.18 eV on average (8%), and missed our mark on the changes between like reactions (0.28 eV off, or about 100% of their mean size). On those molecules ωB97M-V (7%) and CCSD(T) (5%) met our marks. The highest step of one atom's removal didn't predict the measured activation energies of eight whole etches of Si and SiO₂, and missed our mark. Three of those, all by halogens or their atoms, had a stage for which no path to a stable product was found, and the other five were off by 0.8 eV on average (about 80%). These checks, and any counts of repeated searches, are from calculations in our DFT code, another code. The quickest 26 of 28 steps that were searched afresh in both codes had the same sort of outcome, though in one a search found only a part of the path. Their r²SCAN+rVV10 barriers and other energies differed by a mean 0.018 eV (under 2%), and by at most 0.05 eV but for two reaction energies (0.13 and 0.28 eV), whose searches probably found different products. The other 2 weren't compared. RPBE has no dispersion term, so can put a state that dispersion binds, as it does a large adsorbed molecule, far too high. The methods' agreement is therefore also counted without it. A value “on a cluster” is a hybrid's on the slab, corrected to the named method on a cluster that is cut from it, and so isn't independent of that hybrid's."], "members": [{"member": "HBr", "note": "Its own record lists a doubt.", "r²SCAN+rVV10": 0.65, "CCSD(T) on a cluster": 0.77, "HSE06-D3(BJ)": 0.64, "rev-vdW-DF2": 0.57, "RPBE": 0.82, "ωB97M-V on a cluster": 0.66}, {"member": "HCl", "note": "Its own record lists a doubt.", "r²SCAN+rVV10": 0.81, "CCSD(T) on a cluster": 0.95, "HSE06-D3(BJ)": 0.82, "rev-vdW-DF2": 0.72, "RPBE": 0.98, "ωB97M-V on a cluster": 0.82}, {"member": "HF", "note": "Its own record lists a doubt.", "r²SCAN+rVV10": 1.13, "CCSD(T) on a cluster": 1.3, "HSE06-D3(BJ)": 1.2, "rev-vdW-DF2": 1.05, "RPBE": 1.18, "ωB97M-V on a cluster": 1.17}], "agreement": {"margin": 0.03, "all methods but CCSD(T) on a cluster and RPBE and ωB97M-V on a cluster": {"on_each_member's_sign": {"agree": 3, "disagree": 0}, "on_each_pair's_order": {"agree": 3, "disagree": 0}}, "all methods": {"on_each_member's_sign": {"agree": 3, "disagree": 0}, "on_each_pair's_order": {"agree": 3, "disagree": 0}}, "HSE06-D3(BJ) against r²SCAN+rVV10": {"on_each_member's_sign": {"agree": 3, "disagree": 0}, "on_each_pair's_order": {"agree": 3, "disagree": 0}, "mean_difference": 0.0233, "mean_absolute_difference_as_percent_of_the_mean_size": 3.5, "mean_absolute_difference_in_changes_between_members_as_percent_of_their_mean_size": 16.7}, "rev-vdW-DF2 against r²SCAN+rVV10": {"on_each_member's_sign": {"agree": 3, "disagree": 0}, "on_each_pair's_order": {"agree": 3, "disagree": 0}, "mean_difference": -0.0833, "mean_absolute_difference_as_percent_of_the_mean_size": 9.7, "mean_absolute_difference_in_changes_between_members_as_percent_of_their_mean_size": 2.1}, "CCSD(T) on a cluster against r²SCAN+rVV10": {"on_each_member's_sign": {"agree": 3, "disagree": 0}, "on_each_pair's_order": {"agree": 3, "disagree": 0}, "mean_difference": 0.143, "mean_absolute_difference_as_percent_of_the_mean_size": 16.6, "mean_absolute_difference_in_changes_between_members_as_percent_of_their_mean_size": 10.4}, "RPBE against r²SCAN+rVV10": {"on_each_member's_sign": {"agree": 3, "disagree": 0}, "on_each_pair's_order": {"agree": 3, "disagree": 0}, "mean_difference": 0.13, "mean_absolute_difference_as_percent_of_the_mean_size": 15.1, "mean_absolute_difference_in_changes_between_members_as_percent_of_their_mean_size": 25.0}, "ωB97M-V on a cluster against r²SCAN+rVV10": {"on_each_member's_sign": {"agree": 3, "disagree": 0}, "on_each_pair's_order": {"agree": 3, "disagree": 0}, "mean_difference": 0.02, "mean_absolute_difference_as_percent_of_the_mean_size": 2.3, "mean_absolute_difference_in_changes_between_members_as_percent_of_their_mean_size": 6.3}}}, {"quantity": "the saddle's energy from the gas, in eV", "methods_and_checks": ["Plane-wave PAW DFT on slabs in VASP 6.6.1, with no zero-point terms. A learned potential proposed the structures, r²SCAN+rVV10 converged them, and any other method is a single point on those. Where 17 saddles from the same search were set against experiments, mostly for small molecules on silicon and metals, r²SCAN+rVV10's energy from the gas was off by 0.38 eV on average (70% of their mean size), and too low in 16. Against seven measured activation energies of eliminations from silanes, halodisilanes and germanes in the gas, r²SCAN+rVV10 with zero-point terms was off by 0.18 eV on average (8%), and missed our mark on the changes between like reactions (0.28 eV off, or about 100% of their mean size). On those molecules ωB97M-V (7%) and CCSD(T) (5%) met our marks. The highest step of one atom's removal didn't predict the measured activation energies of eight whole etches of Si and SiO₂, and missed our mark. Three of those, all by halogens or their atoms, had a stage for which no path to a stable product was found, and the other five were off by 0.8 eV on average (about 80%). These checks, and any counts of repeated searches, are from calculations in our DFT code, another code. The quickest 26 of 28 steps that were searched afresh in both codes had the same sort of outcome, though in one a search found only a part of the path. Their r²SCAN+rVV10 barriers and other energies differed by a mean 0.018 eV (under 2%), and by at most 0.05 eV but for two reaction energies (0.13 and 0.28 eV), whose searches probably found different products. The other 2 weren't compared. RPBE has no dispersion term, so can put a state that dispersion binds, as it does a large adsorbed molecule, far too high. The methods' agreement is therefore also counted without it. A value “on a cluster” is a hybrid's on the slab, corrected to the named method on a cluster that is cut from it, and so isn't independent of that hybrid's."], "members": [{"member": "HBr", "note": "Its own record lists a doubt.", "r²SCAN+rVV10": 0.19, "CCSD(T) on a cluster": 0.36, "HSE06-D3(BJ)": 0.15, "rev-vdW-DF2": 0.1, "RPBE": 0.7, "ωB97M-V on a cluster": 0.25}, {"member": "HCl", "note": "Its own record lists a doubt.", "r²SCAN+rVV10": 0.32, "CCSD(T) on a cluster": 0.54, "HSE06-D3(BJ)": 0.34, "rev-vdW-DF2": 0.25, "RPBE": 0.83, "ωB97M-V on a cluster": 0.4}, {"member": "HF", "note": "Its own record lists a doubt.", "r²SCAN+rVV10": 0.43, "CCSD(T) on a cluster": 0.7, "HSE06-D3(BJ)": 0.56, "rev-vdW-DF2": 0.38, "RPBE": 0.83, "ωB97M-V on a cluster": 0.55}], "agreement": {"margin": 0.03, "all methods but CCSD(T) on a cluster and RPBE and ωB97M-V on a cluster": {"on_each_member's_sign": {"agree": 3, "disagree": 0}, "on_each_pair's_order": {"agree": 3, "disagree": 0}}, "all methods": {"on_each_member's_sign": {"agree": 3, "disagree": 0}, "on_each_pair's_order": {"agree": 2, "disagree": 0, "too_close_to_tell": 1}}, "HSE06-D3(BJ) against r²SCAN+rVV10": {"on_each_member's_sign": {"agree": 3, "disagree": 0}, "on_each_pair's_order": {"agree": 3, "disagree": 0}, "mean_difference": 0.0367, "mean_absolute_difference_as_percent_of_the_mean_size": 20.2, "mean_absolute_difference_in_changes_between_members_as_percent_of_their_mean_size": 70.8}, "rev-vdW-DF2 against r²SCAN+rVV10": {"on_each_member's_sign": {"agree": 3, "disagree": 0}, "on_each_pair's_order": {"agree": 3, "disagree": 0}, "mean_difference": -0.07, "mean_absolute_difference_as_percent_of_the_mean_size": 22.3, "mean_absolute_difference_in_changes_between_members_as_percent_of_their_mean_size": 16.7}, "CCSD(T) on a cluster against r²SCAN+rVV10": {"on_each_member's_sign": {"agree": 3, "disagree": 0}, "on_each_pair's_order": {"agree": 3, "disagree": 0}, "mean_difference": 0.22, "mean_absolute_difference_as_percent_of_the_mean_size": 70.2, "mean_absolute_difference_in_changes_between_members_as_percent_of_their_mean_size": 41.7}, "RPBE against r²SCAN+rVV10": {"on_each_member's_sign": {"agree": 3, "disagree": 0}, "on_each_pair's_order": {"agree": 2, "disagree": 0, "too_close_to_tell": 1}, "mean_difference": 0.473, "mean_absolute_difference_as_percent_of_the_mean_size": 151.1, "mean_absolute_difference_in_changes_between_members_as_percent_of_their_mean_size": 45.8}, "ωB97M-V on a cluster against r²SCAN+rVV10": {"on_each_member's_sign": {"agree": 3, "disagree": 0}, "on_each_pair's_order": {"agree": 3, "disagree": 0}, "mean_difference": 0.0867, "mean_absolute_difference_as_percent_of_the_mean_size": 27.7, "mean_absolute_difference_in_changes_between_members_as_percent_of_their_mean_size": 25.0}}}, {"quantity": "the adsorption energy, in eV", "methods_and_checks": ["Plane-wave PAW DFT on slabs in VASP 6.6.1, with no zero-point terms. A learned potential proposed the structures, r²SCAN+rVV10 converged them, and any other method is a single point on those. Where 17 saddles from the same search were set against experiments, mostly for small molecules on silicon and metals, r²SCAN+rVV10's energy from the gas was off by 0.38 eV on average (70% of their mean size), and too low in 16. Against seven measured activation energies of eliminations from silanes, halodisilanes and germanes in the gas, r²SCAN+rVV10 with zero-point terms was off by 0.18 eV on average (8%), and missed our mark on the changes between like reactions (0.28 eV off, or about 100% of their mean size). On those molecules ωB97M-V (7%) and CCSD(T) (5%) met our marks. The highest step of one atom's removal didn't predict the measured activation energies of eight whole etches of Si and SiO₂, and missed our mark. Three of those, all by halogens or their atoms, had a stage for which no path to a stable product was found, and the other five were off by 0.8 eV on average (about 80%). These checks, and any counts of repeated searches, are from calculations in our DFT code, another code. The quickest 26 of 28 steps that were searched afresh in both codes had the same sort of outcome, though in one a search found only a part of the path. Their r²SCAN+rVV10 barriers and other energies differed by a mean 0.018 eV (under 2%), and by at most 0.05 eV but for two reaction energies (0.13 and 0.28 eV), whose searches probably found different products. The other 2 weren't compared. RPBE has no dispersion term, so can put a state that dispersion binds, as it does a large adsorbed molecule, far too high. The methods' agreement is therefore also counted without it. A value “on a cluster” is a hybrid's on the slab, corrected to the named method on a cluster that is cut from it, and so isn't independent of that hybrid's."], "members": [{"member": "HBr", "note": "Its own record lists a doubt.", "r²SCAN+rVV10": -0.47, "CCSD(T) on a cluster": -0.41, "HSE06-D3(BJ)": -0.49, "rev-vdW-DF2": -0.46, "RPBE": -0.12, "ωB97M-V on a cluster": -0.41}, {"member": "HCl", "note": "Its own record lists a doubt.", "r²SCAN+rVV10": -0.48, "CCSD(T) on a cluster": -0.41, "HSE06-D3(BJ)": -0.48, "rev-vdW-DF2": -0.47, "RPBE": -0.15, "ωB97M-V on a cluster": -0.42}, {"member": "HF", "note": "Its own record lists a doubt.", "r²SCAN+rVV10": -0.7, "CCSD(T) on a cluster": -0.59, "HSE06-D3(BJ)": -0.64, "rev-vdW-DF2": -0.67, "RPBE": -0.35, "ωB97M-V on a cluster": -0.62}], "agreement": {"margin": 0.03, "all methods but CCSD(T) on a cluster and RPBE and ωB97M-V on a cluster": {"on_each_member's_sign": {"agree": 3, "disagree": 0}, "on_each_pair's_order": {"agree": 2, "disagree": 0, "too_close_to_tell": 1}}, "all methods": {"on_each_member's_sign": {"agree": 3, "disagree": 0}, "on_each_pair's_order": {"agree": 2, "disagree": 0, "too_close_to_tell": 1}}, "HSE06-D3(BJ) against r²SCAN+rVV10": {"on_each_member's_sign": {"agree": 3, "disagree": 0}, "on_each_pair's_order": {"agree": 2, "disagree": 0, "too_close_to_tell": 1}, "mean_difference": 0.0133, "mean_absolute_difference_as_percent_of_the_mean_size": 4.8, "mean_absolute_difference_in_changes_between_members_as_percent_of_their_mean_size": 34.8}, "rev-vdW-DF2 against r²SCAN+rVV10": {"on_each_member's_sign": {"agree": 3, "disagree": 0}, "on_each_pair's_order": {"agree": 2, "disagree": 0, "too_close_to_tell": 1}, "mean_difference": 0.0167, "mean_absolute_difference_as_percent_of_the_mean_size": 3.0, "mean_absolute_difference_in_changes_between_members_as_percent_of_their_mean_size": 8.7}, "CCSD(T) on a cluster against r²SCAN+rVV10": {"on_each_member's_sign": {"agree": 3, "disagree": 0}, "on_each_pair's_order": {"agree": 2, "disagree": 0, "too_close_to_tell": 1}, "mean_difference": 0.08, "mean_absolute_difference_as_percent_of_the_mean_size": 14.5, "mean_absolute_difference_in_changes_between_members_as_percent_of_their_mean_size": 21.7}, "RPBE against r²SCAN+rVV10": {"on_each_member's_sign": {"agree": 3, "disagree": 0}, "on_each_pair's_order": {"agree": 2, "disagree": 0, "too_close_to_tell": 1}, "mean_difference": 0.343, "mean_absolute_difference_as_percent_of_the_mean_size": 62.4, "mean_absolute_difference_in_changes_between_members_as_percent_of_their_mean_size": 8.7}, "ωB97M-V on a cluster against r²SCAN+rVV10": {"on_each_member's_sign": {"agree": 3, "disagree": 0}, "on_each_pair's_order": {"agree": 2, "disagree": 0, "too_close_to_tell": 1}, "mean_difference": 0.0667, "mean_absolute_difference_as_percent_of_the_mean_size": 12.1, "mean_absolute_difference_in_changes_between_members_as_percent_of_their_mean_size": 8.7}}}, {"quantity": "the reaction energy, in eV", "methods_and_checks": ["Plane-wave PAW DFT on slabs in VASP 6.6.1, with no zero-point terms. A learned potential proposed the structures, r²SCAN+rVV10 converged them, and any other method is a single point on those. Where 17 saddles from the same search were set against experiments, mostly for small molecules on silicon and metals, r²SCAN+rVV10's energy from the gas was off by 0.38 eV on average (70% of their mean size), and too low in 16. Against seven measured activation energies of eliminations from silanes, halodisilanes and germanes in the gas, r²SCAN+rVV10 with zero-point terms was off by 0.18 eV on average (8%), and missed our mark on the changes between like reactions (0.28 eV off, or about 100% of their mean size). On those molecules ωB97M-V (7%) and CCSD(T) (5%) met our marks. The highest step of one atom's removal didn't predict the measured activation energies of eight whole etches of Si and SiO₂, and missed our mark. Three of those, all by halogens or their atoms, had a stage for which no path to a stable product was found, and the other five were off by 0.8 eV on average (about 80%). These checks, and any counts of repeated searches, are from calculations in our DFT code, another code. The quickest 26 of 28 steps that were searched afresh in both codes had the same sort of outcome, though in one a search found only a part of the path. Their r²SCAN+rVV10 barriers and other energies differed by a mean 0.018 eV (under 2%), and by at most 0.05 eV but for two reaction energies (0.13 and 0.28 eV), whose searches probably found different products. The other 2 weren't compared. RPBE has no dispersion term, so can put a state that dispersion binds, as it does a large adsorbed molecule, far too high. The methods' agreement is therefore also counted without it. A value “on a cluster” is a hybrid's on the slab, corrected to the named method on a cluster that is cut from it, and so isn't independent of that hybrid's."], "members": [{"member": "HBr", "note": "Its own record lists a doubt.", "r²SCAN+rVV10": -0.3, "CCSD(T) on a cluster": -0.35, "HSE06-D3(BJ)": -0.45, "rev-vdW-DF2": -0.35, "RPBE": -0.29, "ωB97M-V on a cluster": -0.35}, {"member": "HCl", "note": "Its own record lists a doubt.", "r²SCAN+rVV10": -0.22, "CCSD(T) on a cluster": -0.23, "HSE06-D3(BJ)": -0.32, "rev-vdW-DF2": -0.26, "RPBE": -0.23, "ωB97M-V on a cluster": -0.25}, {"member": "HF", "note": "Its own record lists a doubt.", "r²SCAN+rVV10": -0.4, "CCSD(T) on a cluster": -0.38, "HSE06-D3(BJ)": -0.36, "rev-vdW-DF2": -0.38, "RPBE": -0.45, "ωB97M-V on a cluster": -0.39}], "agreement": {"margin": 0.03, "all methods but CCSD(T) on a cluster and RPBE and ωB97M-V on a cluster": {"on_each_member's_sign": {"agree": 3, "disagree": 0}, "on_each_pair's_order": {"agree": 2, "disagree": 1}}, "all methods": {"on_each_member's_sign": {"agree": 3, "disagree": 0}, "on_each_pair's_order": {"agree": 2, "disagree": 1}}, "HSE06-D3(BJ) against r²SCAN+rVV10": {"on_each_member's_sign": {"agree": 3, "disagree": 0}, "on_each_pair's_order": {"agree": 2, "disagree": 1}, "mean_difference": -0.07, "mean_absolute_difference_as_percent_of_the_mean_size": 31.5, "mean_absolute_difference_in_changes_between_members_as_percent_of_their_mean_size": 105.6}, "rev-vdW-DF2 against r²SCAN+rVV10": {"on_each_member's_sign": {"agree": 3, "disagree": 0}, "on_each_pair's_order": {"agree": 2, "disagree": 0, "too_close_to_tell": 1}, "mean_difference": -0.0233, "mean_absolute_difference_as_percent_of_the_mean_size": 12.0, "mean_absolute_difference_in_changes_between_members_as_percent_of_their_mean_size": 38.9}, "CCSD(T) on a cluster against r²SCAN+rVV10": {"on_each_member's_sign": {"agree": 3, "disagree": 0}, "on_each_pair's_order": {"agree": 2, "disagree": 0, "too_close_to_tell": 1}, "mean_difference": -0.0133, "mean_absolute_difference_as_percent_of_the_mean_size": 8.7, "mean_absolute_difference_in_changes_between_members_as_percent_of_their_mean_size": 38.9}, "RPBE against r²SCAN+rVV10": {"on_each_member's_sign": {"agree": 3, "disagree": 0}, "on_each_pair's_order": {"agree": 3, "disagree": 0}, "mean_difference": -0.0167, "mean_absolute_difference_as_percent_of_the_mean_size": 7.6, "mean_absolute_difference_in_changes_between_members_as_percent_of_their_mean_size": 33.3}, "ωB97M-V on a cluster against r²SCAN+rVV10": {"on_each_member's_sign": {"agree": 3, "disagree": 0}, "on_each_pair's_order": {"agree": 3, "disagree": 0}, "mean_difference": -0.0233, "mean_absolute_difference_as_percent_of_the_mean_size": 9.8, "mean_absolute_difference_in_changes_between_members_as_percent_of_their_mean_size": 33.3}}}]}